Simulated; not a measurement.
{"formula": "Li5Mn6O12", "space_group": "P1", "property": "relaxed structure and formation energy", "method": {"name": "r²SCAN+U (U = 1.7 eV on Mn)", "program": "dft", "known_error": "On oxides and halides with a U in our tests, it missed measured formation enthalpies by 0.03 eV per atom and volumes by 1% on average. Its competing phases and elements may have used any of our builds. Put on one zero, their energies agreed within 0.13 meV per atom in nine of ten, but about one magnetic run in fifty ended in another state."}, "notes": ["A learned potential took the relaxation's first steps, and DFT finished it. No distortion of lower symmetry was looked for, except any that an order of spins or orbitals brings, so the crystal may be unstable against one.", "The hull is built from a list of measured and predicted phases of these elements, in the same method. Most of those were relaxed by a learned potential and then loosely by DFT, which in a few left the potential's cell as it was.", "The energies of the metals with a U, and of O₂, F₂ and Cl₂, each have a shift that is fitted to measured formation enthalpies.", "A label such as Li1 counts that element's sites, in the structure's order.", "The formation energy is relative to bcc Li, Mn's fitted energy and O₂'s fitted energy.", "Our list of phases has no other structure of this formula, so none was compared.", "In our tests on oxides, the gap in r²SCAN with a U missed measured ones by 0.5 eV on average, and was about as often too wide as too narrow.", "r²SCAN+U can choose the wrong magnetic order, or give one to a crystal that really has none."], "caution": "Some of these results are doubtful; see the notes after them.", "structure": {"cell": {"a": 6.075, "b": 6.444, "c": 6.423, "alpha": 98, "beta": 104.01, "gamma": 111.34}, "sites": [["Li", "1a", 0, 0, 0], ["Li", "1a", 0.0126, 0.3473, 0.3407], ["Li", "1a", 0.5014, 0.3488, 0.3429], ["Li", "1a", 0.5192, 0.9973, 0.9895], ["Li", "1a", 0.9621, 0.656, 0.6681], ["Mn", "1a", 0.2581, 0.5118, 0.9997], ["Mn", "1a", 0.2659, 0.1837, 0.6692], ["Mn", "1a", 0.2706, 0.8467, 0.3364], ["Mn", "1a", 0.7628, 0.8399, 0.3438], ["Mn", "1a", 0.7617, 0.1724, 0.6725], ["Mn", "1a", 0.7578, 0.509, 0.0073], ["O", "1a", 0.0901, 0.3872, 0.6801], ["O", "1a", 0.1514, 0.7582, 0.0163], ["O", "1a", 0.1597, 0.093, 0.3532], ["O", "1a", 0.3671, 0.5959, 0.3121], ["O", "1a", 0.3742, 0.2701, 0.9855], ["O", "1a", 0.4267, 0.9714, 0.6579], ["O", "1a", 0.6564, 0.7569, 0.0299], ["O", "1a", 0.6576, 0.4144, 0.687], ["O", "1a", 0.6579, 0.0906, 0.3586], ["O", "1a", 0.8645, 0.2582, 0.9873], ["O", "1a", 0.8775, 0.5979, 0.3284], ["O", "1a", 0.8905, 0.9415, 0.6606]], "relaxed_in": "r²SCAN+U (U = 1.7 eV on Mn)", "before_relaxation": {"source": "a calculated one from the Materials Project", "space_group": "P1", "cell": {"a": 6.13, "b": 6.546, "c": 6.564, "alpha": 98.09, "beta": 103.63, "gamma": 111.56}, "sites": [["Li", "1a", 0, 0, 0], ["Li", "1a", 0.0108, 0.3447, 0.3386], ["Li", "1a", 0.5036, 0.3498, 0.3447], ["Li", "1a", 0.5146, 0.9963, 0.9896], ["Li", "1a", 0.968, 0.6568, 0.6687], ["Mn", "1a", 0.2583, 0.5105, 0.9976], ["Mn", "1a", 0.2631, 0.1818, 0.6675], ["Mn", "1a", 0.265, 0.8442, 0.3358], ["Mn", "1a", 0.7572, 0.837, 0.3443], ["Mn", "1a", 0.759, 0.1705, 0.6719], ["Mn", "1a", 0.7587, 0.5086, 0.006], ["O", "1a", 0.0912, 0.3878, 0.6805], ["O", "1a", 0.1505, 0.7565, 0.0136], ["O", "1a", 0.1588, 0.092, 0.352], ["O", "1a", 0.3618, 0.5938, 0.3104], ["O", "1a", 0.3711, 0.2683, 0.9838], ["O", "1a", 0.4195, 0.9669, 0.6559], ["O", "1a", 0.6551, 0.755, 0.0311], ["O", "1a", 0.6557, 0.4129, 0.6865], ["O", "1a", 0.6566, 0.0896, 0.3594], ["O", "1a", 0.8598, 0.2556, 0.9854], ["O", "1a", 0.8761, 0.5973, 0.3282], ["O", "1a", 0.8873, 0.9398, 0.6594]]}}, "values": {"formation_energy_eV_per_atom": -2.115, "energy_above_hull_meV_per_atom": 38, "band_gap_eV": 1.46, "density_g_per_cm3": 4.2, "volume_Å3_per_atom": 9.56, "magnetic_order": "antiferromagnetic", "kind_of_order_is_decided_in_this_method": true, "net_moment_μB_per_formula_unit": 0.0, "dimensions_of_bonding": 3, "is_polar": true, "nearest_neighbours_Å": {"Mn–O": 1.88, "Li–O": 1.98}, "neighbours": {"Li1, Li2, Li3 and Li4": "6 O at 2.03 to 2.34 Å [LiO₆ octahedron, uneven bonds, angles 79 to 104°]", "Li5": "6 O (5 at 1.98 to 2.14 and 1 at 2.84 Å), 3 Li (1 at 2.75, 1 at 2.84 and 1 at 2.85 Å) and 1 Mn at 2.78 Å [LiO₆ octahedron, uneven bonds, angles 80 to 106°]", "Mn1, Mn2, Mn3, Mn4 and Mn6": "6 O (4 at 1.88 to 1.97 and 2 at 2.23 to 2.35 Å) [MnO₆ octahedron, uneven bonds, angles 77 to 105°]", "Mn5": "6 O at 1.88 to 1.96 Å [MnO₆ octahedron, angles 86 to 97°]", "O1": "3 Mn (2 at 1.96 and 1 at 1.97 Å) and 2 Li at 2.07 and 2.14 Å", "O2, O3, O10 and O11": "3 Mn (2 at 1.90 to 1.95 and 1 at 2.33 to 2.35 Å) and 3 Li at 2.06 to 2.30 Å", "O4, O7, O8 and O12": "3 Mn (2 at 1.88 to 1.94 and 1 at 2.23 to 2.30 Å) and 2 Li at 1.98 to 2.24 Å", "O5 and O9": "3 Mn (2 at 1.89 to 1.94 and 1 at 2.23 to 2.26 Å) and 3 Li at 2.16 to 2.34 Å", "O6": "3 Mn (2 at 1.95 and 1 at 1.96 Å) and 2 Li at 2.03 and 2.84 Å"}, "shortest_distances_of_other_pairs_Å": {"Mn–Mn": 2.79}, "lowest_mixture_of_other_formulas": [{"formula": "Li2MnO3", "space_group": "C2/m", "share_of_atoms": 0.522, "formation_energy_eV_per_atom": -2.198}, {"formula": "Mn3O4", "space_group": "I4_1/amd", "share_of_atoms": 0.304, "formation_energy_eV_per_atom": -2.061}, {"formula": "LiMnO2", "space_group": "P2_1/c", "share_of_atoms": 0.174, "formation_energy_eV_per_atom": -2.177, "structure_is_by_analogy": true}], "energy_above_that_mixture_meV_per_atom": 38}, "notes_on_the_results": {"notes": ["Through their 6 O, Li1 to Li4 each share edges with 5 Li and 6 Mn, and corners with 6 Mn. Through its 6 O, Li5 shares edges with 4 Li and 6 Mn, and corners with 6 Mn. Through their 6 O, Mn1 and Mn4 each share edges with 5 Li and 6 Mn, and corners with 5 Li. Through their 6 O, Mn2 and Mn5 each share edges with 5 Li and 6 Mn, and corners with 4 Li. Through their 6 O, Mn3 and Mn6 each share edges with 5 Li and 6 Mn, and corners with 6 Li.", "The LiMnO₂ in the mixture lies 10 meV per atom below a measured form, which is in space group Pmmn (COD 4001898).", "The relaxed crystal is itself among the listed phases, one from Alexandria.", "Occupations of the d shells' natural orbitals, out of 1 for each spin, with U = 1.7 eV on Mn: Mn1, majority 1.00 × 2, 0.99, 0.98, 0.46 and minority 0.27, 0.14, 0.10, 0.08, 0.07; Mn2, majority 1.00 × 2, 0.99, 0.98, 0.47 and minority 0.25, 0.16, 0.10, 0.09, 0.05; Mn3, majority 1.00 × 2, 0.99, 0.98, 0.46 and minority 0.26, 0.15, 0.10, 0.08, 0.07; Mn4, majority 1.00 × 2, 0.99, 0.98, 0.46 and minority 0.27, 0.14, 0.10, 0.09, 0.07. Other sites are left out.", "The electrons with a U may settle in several states, and this is the lowest that a search found in this cell.", "Whether the band gap is direct is left open, since the calculated cell, of 46 atoms, is nearly 12 copies of a smaller one, whose bands it folds together."]}, "run_times": {"relaxation_and_ground_state": ["The learned potential PET-OMat, first guess at the structure, which DFT may not use (23 atoms): 10 s on 4 vCPUs (Intel Xeon).", "r²SCAN+U single point, 2 runs (23 atoms, 48 k-points, spin-polarised): 34 to 49 s each on 4 vCPUs (Intel Xeon 6975P-C).", "r²SCAN+U single point (23 atoms, 180 k-points, spin-polarised): 50 s on 16 vCPUs (AMD EPYC).", "r²SCAN+U search for the lowest filling of the orbitals (23 atoms, 18 k-points, spin-polarised, light settings): 58 s on 4 vCPUs (Intel Xeon 6975P-C).", "r²SCAN+U search for the lowest filling of the orbitals (46 atoms, 9 k-points, spin-polarised, light settings): 33 s on 16 vCPUs (Intel Xeon).", "r²SCAN+U relaxation (23 atoms, 48 k-points, spin-polarised, 8 steps): 6 s on one H100 GPU.", "r²SCAN+U single point, 57 runs (spin-polarised): from 7 s (23 atoms, 48 k-points, light settings) to 59 s (46 atoms, 24 k-points, light settings) on 16 vCPUs, summing to 20 min.", "r²SCAN+U relaxation, 2 runs (spin-polarised): 35 s (46 atoms, 24 k-points, 7 steps) and 51 s (23 atoms, 48 k-points, 6 steps) on 16 vCPUs.", "r²SCAN+U single point with band energies, 2 runs (46 atoms, 105 k-points, spin-polarised): 60 s (bands at 59 k-points) and 4.3 min (bands at 114 k-points) on 16 vCPUs.", "Together these used 7.8 vCPU-hours and 6 s of an H100."]}}